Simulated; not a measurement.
{"formula": "LiClO4", "space_group": "Pnma", "property": "relaxed structure and ground state", "method": {"name": "r²SCANh", "program": "dft", "in_general": "The crystal is relaxed with density functional theory in a plane-wave PAW code, using r²SCANh, a hybrid of r²SCAN with a tenth of exact exchange, with spin. DFT starts from a learned potential's guess (PET-MAD or PET-OMat) where that lies near the starting structure, and from the starting structure too where the guess goes far. A few collinear magnetic orders are tried wherever a moment survives, and the relaxation keeps the starting symmetry unless such an order lowers it. All this is at 0 K, for perfectly ordered crystals, without zero-point energy, spin–orbit coupling, a Hubbard U or long-range dispersion forces. Here r²SCAN relaxes each crystal first and searches its magnetic orders. r²SCANh then relaxes it again on a coarser k-mesh, and its energy is corrected to the usual mesh by the change that r²SCAN shows between the two. That leaves an error of about 2 meV per atom in an insulator, and up to 20 in a metal. Where both functionals give a crystal no moments and a gap of over 0.15 eV, and r²SCAN shows that the coarser mesh displaces its structure, that is corrected in the same way."}, "values": {"volume_Å3_per_atom": 11.71, "density_g_per_cm3": 2.52, "formation_energy_eV_per_atom": -0.635, "band_gap_eV": 8.2, "least_direct_gap_eV": 8.24, "magnetic_order": "none"}, "structure": {"cell": {"a": 8.633, "b": 6.763, "c": 4.813}, "sites": [["Li", "4a", 0, 0, 0], ["Cl", "4c", 0.1821, 0.25, 0.4638], ["O", "4c", 0.1299, 0.25, 0.7474], ["O", "4c", 0.3499, 0.25, 0.4545], ["O", "8d", 0.1279, 0.0753, 0.3271]], "relaxed_in": "r²SCANh", "starting_structure": "a measured one from the Crystallography Open Database", "before_relaxation": {"space_group": "Pnma", "cell": {"a": 8.657, "b": 6.913, "c": 4.832}, "sites": [["Li", "4a", 0, 0, 0], ["Cl", "4c", 0.1826, 0.25, 0.4581], ["O", "4c", 0.129, 0.25, 0.7395], ["O", "4c", 0.3499, 0.25, 0.4533], ["O", "8d", 0.1291, 0.0793, 0.3211]]}}, "measured": ["Measured at an unlisted temperature: a = 8.657 Å, b = 6.913 Å and c = 4.832 Å (Wickleder, Zeitschrift für anorganische und allgemeine Chemie 629, 1466, 2003; COD 1536552). The relaxed volume is 2.8% smaller. In the measured cell, the relaxed fractional coordinates put every atom within 0.05 Å of its measured place."], "notes_on_the_results": {"notes": ["Relaxed LiClO₄: space group Pnma, 24 atoms in the primitive cell, 11.71 Å³ per atom, 2.52 g/cm³", "Neighbours: Li has 6 O (2 at 1.99, 2 at 2.14 and 2 at 2.37 Å) [LiO₆ octahedron, uneven bonds, angles 77 to 103°]. Cl has 4 O (2 at 1.43, 1 at 1.44 and 1 at 1.45 Å). O1 has 1 Cl at 1.44 Å and 2 Li at 2.37 Å. O2 has 1 Cl at 1.45 Å and 2 Li at 2.14 Å. O3 has 1 Cl at 1.43 Å and 1 Li at 1.99 Å. The shortest Li–Li distance is 3.38 Å.", "Formation energy: −0.635 eV per atom, from bcc Li (space group Im-3m), Cl₂ molecules and O₂ molecules.", "Magnetism: no moments.", "r²SCAN had relaxed the crystal to 11.79 Å³ per atom.", "Band gap (r²SCANh): 8.20 eV, indirect, from the zone-boundary point k = (0, 0.5, 0) to Γ. The least direct gap is 8.24 eV, at Γ. On this structure r²SCAN's gap is 7.18 eV, and its least direct gap is 7.22 eV. Here k is in the reciprocal axes of the conventional cell."]}, "run_times": {"this_calculation": ["The learned potential PET-MAD, first guess at the structure, which DFT may not use (24 atoms): 15 s on 4 vCPUs (AMD EPYC).", "r²SCAN single point, 2 runs (24 atoms): 9 s (18 k-points) and 18 s (36 k-points, spin-polarised) on 4 vCPUs.", "r²SCAN single point, 2 runs (24 atoms, 144 k-points): 7 to 14 s each on 16 vCPUs.", "r²SCAN relaxation (24 atoms, 36 k-points, 6 steps): 9 s on 16 vCPUs (AMD EPYC).", "r²SCANh relaxation (24 atoms, 18 k-points, 6 steps): 83 s on 16 vCPUs (Intel Xeon).", "r²SCAN single point with band energies (24 atoms, 36 k-points, bands at 69 k-points): 25 s on 16 vCPUs (AMD EPYC).", "r²SCAN single point with band energies (24 atoms, 36 k-points, bands at 16 k-points): 13 s on 4 vCPUs (Intel Xeon).", "r²SCANh single point with band energies (24 atoms, 24 k-points, bands at 3 k-points): 36 s on 16 vCPUs (Intel Xeon).", "Together these used 50 vCPU-minutes."]}}